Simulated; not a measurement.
{"formula": "TaWCo6", "space_group": "P-6m2", "property": "relaxed structure and formation energy", "method": {"name": "r²SCAN", "program": "dft", "known_error": "On magnetic metals in our tests, it missed measured formation enthalpies by 0.08 eV per atom and volumes by 2% on average. Its competing phases and elements may have used any of our builds. Put on one zero, their energies agreed within 0.13 meV per atom in nine of ten, but about one magnetic run in fifty ended in another state."}, "notes": ["A learned potential took the relaxation's first steps, and DFT finished it. No distortion of lower symmetry was looked for, except any that an order of spins or orbitals brings, so the crystal may be unstable against one.", "The values with spin–orbit coupling rest on a further run, with no atom moved and the spins started along c. All the others leave it out.", "The hull is built from a list of measured and predicted phases of these elements, in the same method. Most of those were relaxed by a learned potential and then loosely by DFT, which in a few left the potential's cell as it was.", "In our tests the cohesive energies of 22 transition metals missed by 0.4 eV per atom on average, and a compound carries its elements' errors in proportion.", "The states at the Fermi level are averaged over about 0.1 eV.", "A label such as Co1 counts that element's sites, in the structure's order.", "The formation energy is relative to bcc Ta, bcc W and ferromagnetic fcc Co (lower in r²SCAN than its usual form).", "Our list of phases has no other structure of this formula, so none was compared.", "r²SCAN puts the magnetic metals Cr, Fe and Co too low in energy beside many of their compounds, so one that has been made can seem unstable, most of all where that element is among its competing phases. In our tests, the formation energies of CoSb, Co₂P, Zr₂Co, HfCo₂, FeGe, FeSi and Cr₃Si lay about 0.1 to 0.2 eV per atom above measured ones, but those of Pt's alloys with Cr or Fe (CrPt₃, FePt, FePt₃ and Fe₃Pt) lay about as far below.", "r²SCAN can give a metal moments that are too large, or that the real one lacks, and can choose the wrong order."], "caution": "Some of these results are doubtful; see the notes after them.", "structure": {"cell": {"a": 5.099, "c": 4.169}, "sites": [["Ta", "1a", 0, 0, 0], ["W", "1d", "1/3", "2/3", 0.5], ["Co", "3j", 0.5039, 0.4961, 0], ["Co", "3k", 0.8262, 0.1738, 0.5]], "relaxed_in": "r²SCAN", "before_relaxation": {"source": "a calculated one, made by putting other elements into a structure from the Materials Project or the Crystallography Open Database and relaxing it with the learned potential PET-OMat", "space_group": "P-6m2", "cell": {"a": 5.139, "c": 4.107}, "sites": [["Ta", "1a", 0, 0, 0], ["W", "1d", "1/3", "2/3", 0.5], ["Co", "3j", 0.5044, 0.4956, 0], ["Co", "3k", 0.8259, 0.1741, 0.5]]}}, "values": {"formation_energy_eV_per_atom": 0.003, "energy_above_hull_meV_per_atom": 56, "cohesive_energy_eV_per_atom": 5.53, "band_gap_eV": 0.0, "states_at_fermi_level_per_eV_per_atom": 0.53, "unenhanced_sommerfeld_coefficient_mJ_per_K2_per_mol_of_atoms": 1.26, "density_g_per_cm3": 12.71, "volume_Å3_per_atom": 11.74, "magnetic_order": "antiferromagnetic", "kind_of_order_is_decided_in_this_method": false, "net_moment_μB_per_formula_unit": 0.0, "formation_energy_with_spin_orbit_eV_per_atom": 0.004, "band_gap_with_spin_orbit_eV": 0.0, "states_at_fermi_level_with_spin_orbit_per_eV_per_atom": 0.54, "dimensions_of_bonding": 3, "is_polar": false, "nearest_neighbours_Å": {"Co–Co": 2.44, "Ta–Co": 2.55, "W–Co": 2.55}, "neighbours": {"Ta": "12 Co (6 at 2.55 and 6 at 2.59 Å) [anticuboctahedron]", "W": "12 Co (6 at 2.55 and 6 at 2.57 Å) [anticuboctahedron]", "Co1": "8 Co (2 at 2.49, 4 at 2.52 and 2 at 2.61 Å), 2 Ta at 2.55 Å and 2 W at 2.57 Å [anticuboctahedron]", "Co2": "8 Co (2 at 2.44, 4 at 2.52 and 2 at 2.66 Å), 2 W at 2.55 Å and 2 Ta at 2.59 Å [anticuboctahedron]"}, "shortest_distances_of_other_pairs_Å": {"Ta–W": 3.61}, "lowest_mixture_of_other_formulas": [{"formula": "Co", "share_of_atoms": 0.65}, {"formula": "TaCo", "space_group": "Pm-3m", "share_of_atoms": 0.2, "formation_energy_eV_per_atom": -0.207, "structure_is_from": "the Materials Project"}, {"formula": "TaW5", "space_group": "Cmmm", "share_of_atoms": 0.15, "formation_energy_eV_per_atom": -0.076, "structure_is_from": "Alexandria"}], "energy_above_that_mixture_meV_per_atom": 56}, "notes_on_the_results": {"notes": ["The magnetic order is undecided, since the lowest states are too close to rank with confidence.", "In its magnetic order, a distortion shifts atoms by up to 0.03 Å, which is averaged out in the structure that is given."]}, "run_times": {"relaxation_and_ground_state": ["r²SCAN single point, 2 runs (8 atoms, spin-polarised): 20 s (150 k-points) and 20 s (1,200 k-points) on 4 vCPUs.", "r²SCAN relaxation (8 atoms, 576 k-points, spin-polarised, 6 steps): 46 s on 4 vCPUs (Intel Xeon Platinum 8259CL).", "r²SCAN single point, 28 runs (8 atoms): from 8 s (640 k-points, light settings) to 95 s (640 k-points, spin-polarised, light settings) on 4 vCPUs (AMD EPYC), summing to 16 min.", "r²SCAN single point, 14 runs (spin-polarised): from 16 s (16 atoms, 320 k-points, light settings) to 2.1 min (16 atoms, 384 k-points, light settings) on 16 vCPUs (AMD EPYC), summing to 8.2 min.", "r²SCAN relaxation, 2 runs (spin-polarised): 15 s (8 atoms, 576 k-points, 5 steps) and 44 s (16 atoms, 210 k-points, 6 steps) on 16 vCPUs (AMD EPYC).", "r²SCAN single point with band energies (16 atoms, 600 k-points, bands at 240 k-points, spin-polarised): 82 s on 16 vCPUs (AMD EPYC).", "r²SCAN single point with density of states (16 atoms, 108 k-points, 864-point k-mesh for the density of states, spin-polarised): 31 s on 16 vCPUs (AMD EPYC).", "r²SCAN+SOC single point with density of states (16 atoms, 108 k-points, 864-point k-mesh for the density of states): 85 s on 16 vCPUs (AMD EPYC).", "Together these used 4.5 vCPU-hours."]}}